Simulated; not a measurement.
{"formula": "Ag2TaV2Se6", "space_group": "C2/m", "property": "refractive index and optical absorption", "method": {"name": "r²SCAN by independent particles, moved to HSE06's gap, without excitons, local fields, phonons or spin–orbit coupling", "program": "dft", "known_error": "We have no test on magnets, and in our tests on 54 other crystals with direct gaps over 1.2 eV, it missed the refractive index measured below the gap by 3% on average."}, "notes": ["In a magnet one shift for all transitions is crude, and those within an ion's own shell, which colour many such crystals, are missing. Its magnetic order, with its orbitals, has less symmetry than the given structure, and so adds to any difference between polarisations. Domains, or warmth, would average that part out.", "Spin–orbit coupling, which is left out, narrows the band gap by an estimated 0.05 eV, and may move the onsets by as much.", "HSE06 can open a false gap in a magnetic chalcogenide, pnictide or intermetallic compound of V, Cr, Fe, Co or Ni that is really a metal, or make a real gap far too wide: in one of our tests three times the measured one.", "The onsets share the error of HSE06's gap. In our tests on 44 magnetic insulators of 3d metals, HSE06 missed the measured gap, mostly an edge of absorption, by 0.7 eV on average, and was usually too wide.", "The remaining notes are on the crystal's structure and ground state.", "r²SCAN can choose the wrong magnetic order, or give one to a crystal that really has none."], "caution": "The crystal's structure or ground state is in some doubt; see the notes after the results.", "values": {"refractive_index_at_long_wavelengths": 3.83, "electronic_permittivity": 14.7, "refractive_index_at_589_nm": 3.04, "refractive_index_at_589_nm_by_polarisation": {"at 44° from b": 2.84, "at 44° from a": 2.93, "at 5° from c": 3.39}, "birefringence_at_long_wavelengths": 0.565, "birefringence_at_589_nm": 0.549, "abbe_number": null, "onset_of_direct_absorption_at_1_per_μm_eV": 0.92, "onset_above_band_gap_eV": 0.14, "onset_of_direct_absorption_at_10_per_μm_eV": 1.28, "direct_absorption_at_589_nm_per_μm": 31, "efficiency_of_an_ideal_solar_cell_0.5_μm_thick_by_direct_absorption_percent": 23.6}, "structure": {"cell": {"a": 6.397, "b": 10.931, "c": 6.726, "beta": 87.66}, "sites": [["Ag", "4g", 0, 0.331, 0], ["Ta", "2c", 0, 0, 0.5], ["V", "4h", 0, 0.3474, 0.5], ["Se", "4i", 0.316, 0, 0.734], ["Se", "8j", 0.1701, 0.167, 0.2808]], "relaxed_in": "r²SCAN", "starting_structure": "a calculated one from the Alexandria database"}, "ground_state": {"method": "r²SCAN", "program": "dft", "energy_above_hull_meV_per_atom": 62, "magnetic_order": "antiferromagnetic"}, "notes_on_the_results": {"notes": ["Every transition is moved up by 0.44 eV, which makes the least direct gap 0.90 eV, as in HSE06. The band gap in HSE06 is 0.78 eV, and without phonons nothing is absorbed between the two.", "The transition across r²SCAN's least direct gap is weak: its Kane energy 2|p|²/m is 0.04 eV, as a mean over polarisations. The first transition at that point whose mean Kane energy is 1 eV or more lies 0.82 eV higher.", "Some polarisation reaches 1 per μm at 0.91 eV, and at 1.03 eV all of them do, a spread of 0.12 eV. The first polarisation lies at 21° from b and the last at 14° from c, 75° apart.", "Up to 8 eV, the mean ε₂, smoothed by 0.1 eV, has a peak of 16 at 1.8 eV.", "Light of 589 nm lies above the direct gap, so the index there is the real part of a complex one, which we haven't tested and which can change fast with the wavelength. The mean index doesn't rise from 656 nm to 486, where it is 3.36 and 3.20, so it has no Abbe number.", "Sunlight (AM1.5G) offers 55.7 mA/cm² above the band gap of 0.78 eV, of which a film 500 nm thick on a mirror, with no reflection at its front, absorbs 51.6 by direct transitions. With only the radiative loss of a perfect absorber with that gap, a film's efficiency would be 23.6%.", "The remaining notes are on the crystal's structure and ground state.", "The crystal's relaxation moved far from the starting structure.", "In its magnetic order, a distortion strains the crystal by up to 0.3% and shifts atoms by up to 0.02 Å, which is averaged out in the structure that is given.", "Without a U, the gap in r²SCAN of a compound with moments on an open d shell can be several times too narrow."]}, "run_times": {"this_property": ["HSE06 single point with band energies, 2 runs (22 atoms, 18 k-points, bands at 12 k-points, spin-polarised): 2.0 to 7.5 min each on 32 vCPUs (Intel Xeon).", "PBEsol+U single point, 2 runs (22 atoms, 8 k-points, spin-polarised): 31 to 56 s each on 4 vCPUs (Intel Xeon).", "PBEsol+U search for the lowest filling of the orbitals (22 atoms, 8 k-points, spin-polarised, light settings): 19 min on 4 vCPUs (Intel Xeon).", "r²SCAN single point with independent-particle optics (22 atoms, 96 k-points, 48-point k-mesh for the optics, 292 bands, k·p interpolation between the k-points, spin-polarised): 2.0 min on 16 vCPUs (AMD EPYC).", "r²SCAN single point with independent-particle optics (22 atoms, 96 k-points, 1 k-point for the optics, 57 empty bands, spin-polarised): 57 s on 16 vCPUs (AMD EPYC).", "Together these used 7.2 vCPU-hours."]}}